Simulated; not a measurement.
{"series": "Exchange of X in IrX3 with H2, in the gas", "what_changes": "the ligand X", "about": "These values are gathered from the members' own records, and the series may have further members that aren't given here. A pair of members is compared in the methods that have both. The methods disagree on it if two put it in opposite orders, each by more than any stated margin, and it's otherwise too close to tell if one is within that margin. Signs are counted likewise. A percentage is null where the mean size is within the margin. Agreement between methods doesn't show that they're right.", "quantities": [{"quantity": "the reaction's enthalpy at 298 K, in kJ/mol", "methods_and_checks": ["Single points, in Gaussian bases, on PBE0-D3(BJ) structures, with shared vibrational and spin–orbit terms. CCSD(T) is in a triple-zeta basis, with MP2's correction to quadruple zeta. A member may never have been made. The check that follows covers only the members that are marked as within it. On 30 measured exchange enthalpies (nearly all the mean, per ligand, of replacing all of a centre's halides, methyls or hydrides with HF or water), ωB97M-V is off by a mean of 5 kJ/mol (11%), and passes the marks that were set beforehand."], "members": [{"member": "IrF3 (X = F)", "note": "The DFT code warned of IrF3 in CCSD(T) (reference not lowest), so that method's value is less sure. The DFT code warned of IrHF2 in CCSD(T) (reference not lowest), so that method's value is less sure. Its own record has more doubts.", "ωB97M-V": -105.3, "PBE0-D3(BJ)": -111.4, "r²SCAN-D4": -92.6, "ωB97M(2)": -105.5, "CCSD(T)": -120.6}, {"member": "IrCl3 (X = Cl)", "note": "The DFT code warned of IrCl3 in CCSD(T) (reference not lowest), so that method's value is less sure. The DFT code warned of IrHCl2 in CCSD(T) (reference not lowest), so that method's value is less sure.", "ωB97M-V": -31.7, "PBE0-D3(BJ)": -26.4, "r²SCAN-D4": -16.0, "ωB97M(2)": -27.5, "CCSD(T)": -34.6}, {"member": "IrBr3 (X = Br)", "note": "In ωB97M-V the singlet of IrBr3 is only 19 kJ/mol higher, which is too little to be sure of its spin. The DFT code warned of IrBr3 in CCSD(T) (reference not lowest), so that method's value is less sure. The DFT code warned of IrHBr2 in CCSD(T) (reference not lowest), so that method's value is less sure.", "ωB97M-V": -9.6, "PBE0-D3(BJ)": -2.0, "r²SCAN-D4": 6.3, "ωB97M(2)": 1.4, "CCSD(T)": -8.0}, {"member": "IrI3 (X = I)", "note": "The methods disagree on the spin of IrI3: the singlet is lower in ωB97M(2). Every value is for the triplet. The DFT code warned of IrI3 in CCSD(T) (reference not lowest), so that method's value is less sure. The DFT code warned of IrHI2 in CCSD(T) (reference not lowest), so that method's value is less sure.", "ωB97M-V": 16.5, "PBE0-D3(BJ)": 27.3, "r²SCAN-D4": 33.7, "ωB97M(2)": 34.5, "CCSD(T)": 25.3}, {"member": "Ir(acac)3 (X = acac, acetylacetonato)", "ωB97M-V": 77.7, "PBE0-D3(BJ)": 64.4, "r²SCAN-D4": 86.2, "ωB97M(2)": 90.8}], "agreement": {"margin": 4.0, "all methods": {"on_each_member's_sign": {"agree": 4, "disagree": 1}, "on_each_pair's_order": {"agree": 10, "disagree": 0}}, "PBE0-D3(BJ) against ωB97M-V": {"on_each_member's_sign": {"agree": 4, "disagree": 0, "too_close_to_tell": 1}, "on_each_pair's_order": {"agree": 10, "disagree": 0}, "mean_difference": 0.86, "mean_absolute_difference_as_percent_of_the_mean_size": 17.9, "mean_absolute_difference_in_changes_between_members_as_percent_of_their_mean_size": 14.9}, "r²SCAN-D4 against ωB97M-V": {"on_each_member's_sign": {"agree": 4, "disagree": 1}, "on_each_pair's_order": {"agree": 10, "disagree": 0}, "mean_difference": 14.0, "mean_absolute_difference_as_percent_of_the_mean_size": 29.1, "mean_absolute_difference_in_changes_between_members_as_percent_of_their_mean_size": 5.0}, "ωB97M(2) against ωB97M-V": {"on_each_member's_sign": {"agree": 4, "disagree": 0, "too_close_to_tell": 1}, "on_each_pair's_order": {"agree": 10, "disagree": 0}, "mean_difference": 9.22, "mean_absolute_difference_as_percent_of_the_mean_size": 19.3, "mean_absolute_difference_in_changes_between_members_as_percent_of_their_mean_size": 10.9}, "CCSD(T) against ωB97M-V": {"on_each_member's_sign": {"agree": 4, "disagree": 0}, "on_each_pair's_order": {"agree": 6, "disagree": 0}, "mean_difference": -1.95, "mean_absolute_difference_as_percent_of_the_mean_size": 17.5, "mean_absolute_difference_in_changes_between_members_as_percent_of_their_mean_size": 19.8}}}, {"quantity": "the saddle point's enthalpy over the separate reactants at 298 K, in kJ/mol", "methods_and_checks": ["Single points, in Gaussian bases, on PBE0-D3(BJ) structures, with shared vibrational and spin–orbit terms. CCSD(T) is in a triple-zeta basis, with MP2's correction to quadruple zeta. A member may never have been made. The check that follows covers only the members that are marked as within it. A check on 9 measured activation energies (of β-hydride elimination from alkyls of B, Al and Ga, and of the decay of SiH4, Si2H6 and GeH4) missed its marks, as only 5 gave a saddle in PBE0. With ωB97M-V added for such saddles, 9 of the same cases give one, and ωB97M-V is off by a mean of 10 kJ/mol (6.3%), and most on Si2H6, whose saddle lies under its products. Its changes between like molecules are 83% off, and too few are clear for a verdict. Any complex of the two reactants isn't calculated here. Where a Lewis acid meets a base such as NH3 or H2O, the barrier from their complex can be higher by 100 kJ/mol or more."], "members": [{"member": "IrF3 (X = F)", "note": "Oxidative addition followed by reductive elimination, a common path on a centre with d electrons to spare, wasn't searched. The DFT code warned of IrF3 in CCSD(T) (reference not lowest), so that method's value is less sure. CCSD(T) is unsure for the saddle, whose T1 diagnostic is 0.048. Its own record has more doubts.", "ωB97M-V": 11.7, "PBE0-D3(BJ)": 1.4, "r²SCAN-D4": 3.6, "ωB97M(2)": 12.1, "CCSD(T)": 15.2}, {"member": "IrCl3 (X = Cl)", "note": "PBE0-D3(BJ) gave no saddle here that could be followed down to both sides, so for this barrier the structures and vibrations of the saddle and the reactants are ωB97M-V's. Oxidative addition followed by reductive elimination, a common path on a centre with d electrons to spare, wasn't searched. The DFT code warned of IrCl3 in CCSD(T) (reference not lowest), so that method's value is less sure. Its own record has more doubts.", "ωB97M-V": 33.1, "PBE0-D3(BJ)": 22.0, "r²SCAN-D4": 22.6, "ωB97M(2)": 34.6, "CCSD(T)": 37.5}, {"member": "Ir(acac)3 (X = acac, acetylacetonato)", "note": "Oxidative addition followed by reductive elimination, a common path on a centre with d electrons to spare, wasn't searched.", "ωB97M-V": 168.6, "PBE0-D3(BJ)": 171.2, "r²SCAN-D4": 173.0, "ωB97M(2)": 177.3}], "agreement": {"margin": 4.0, "all methods": {"on_each_member's_sign": {"agree": 2, "disagree": 0, "too_close_to_tell": 1}, "on_each_pair's_order": {"agree": 3, "disagree": 0}}, "PBE0-D3(BJ) against ωB97M-V": {"on_each_member's_sign": {"agree": 2, "disagree": 0, "too_close_to_tell": 1}, "on_each_pair's_order": {"agree": 3, "disagree": 0}, "mean_difference": -6.27, "mean_absolute_difference_as_percent_of_the_mean_size": 11.2, "mean_absolute_difference_in_changes_between_members_as_percent_of_their_mean_size": 8.7}, "r²SCAN-D4 against ωB97M-V": {"on_each_member's_sign": {"agree": 2, "disagree": 0, "too_close_to_tell": 1}, "on_each_pair's_order": {"agree": 3, "disagree": 0}, "mean_difference": -4.73, "mean_absolute_difference_as_percent_of_the_mean_size": 10.8, "mean_absolute_difference_in_changes_between_members_as_percent_of_their_mean_size": 9.5}, "ωB97M(2) against ωB97M-V": {"on_each_member's_sign": {"agree": 3, "disagree": 0}, "on_each_pair's_order": {"agree": 3, "disagree": 0}, "mean_difference": 3.53, "mean_absolute_difference_as_percent_of_the_mean_size": 5.0, "mean_absolute_difference_in_changes_between_members_as_percent_of_their_mean_size": 5.3}, "CCSD(T) against ωB97M-V": {"on_each_member's_sign": {"agree": 2, "disagree": 0}, "on_each_pair's_order": {"agree": 1, "disagree": 0}, "mean_difference": 3.95, "mean_absolute_difference_as_percent_of_the_mean_size": 17.6, "mean_absolute_difference_in_changes_between_members_as_percent_of_their_mean_size": 4.2}}}]}